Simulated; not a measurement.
{"formula": "AlF3", "space_group": "Cmcm", "property": "point defect", "of": {"defect": "F vacancy", "site": ["F", "8g", 0.2223, 0.7269, 0.25]}, "method": {"name": "DD-RSH-CAM supercell at one k-point, with the atoms held where r²SCAN left them after a search in PBEsol, and corrected for its size", "program": "VASP 6.6.1, with our DFT code for the band gap and the permittivities, and pydefect 0.10.1 for the correction", "known_error": "Seven anion vacancies' levels were 0.2 eV from measured ones on average."}, "notes": ["In our tests on seven alkali halides, DD-RSH-CAM's gap was within 0.45 eV of the measured one in five, and 0.8 and 1.3 eV too wide in the two fluorides. So this gap may be too wide, and levels may lie nearer one edge or both than is given.", "The remaining notes are on the crystal's structure and ground state.", "A real form can lie above another if it is made at high pressure or temperature. DFT can also misrank two forms, as r²SCAN puts rutile above anatase, and hcp Co above bcc.", "The gap of a halide in r²SCAN is typically 25 to 35% too narrow, by our tests."], "structure": {"cell": {"a": 6.927, "b": 11.936, "c": 7.083}, "sites": [["Al", "4a", 0, 0, 0], ["Al", "8d", 0.25, 0.25, 0], ["F", "4c", 0, 0.0274, 0.25], ["F", "8f", 0, 0.2861, 0.0355], ["F", "8g", 0.2223, 0.7269, 0.25], ["F", "16h", 0.1841, 0.1051, 0.5313]], "relaxed_in": "r²SCAN", "starting_structure": "a measured one from the Crystallography Open Database"}, "values": {"host_band_gap_eV": 15.64, "stable_charges": [1, 0, -1], "transition_levels": [{"charges": "+1/0", "above_valence_band_eV": 10.99, "below_conduction_band_eV": 4.65}, {"charges": "0/-1", "above_valence_band_eV": 11.66, "below_conduction_band_eV": 3.98}]}, "ground_state": {"method": "r²SCAN", "program": "our DFT code", "energy_above_hull_meV_per_atom": 8, "magnetic_order": "none"}, "notes_on_the_results": {"notes": ["Charges from +1 to −1 were calculated, in a supercell of 72 atoms whose images lie 9.9 Å apart. There, at one mean-value k-point, away from Γ, VASP relaxed nine defect structures with PBEsol, and then, with r²SCAN, the best at each charge that the defect held. A relaxation stops, often at its first step in the second functional, once it is predicted to gain under 4 meV more in the first or 8 meV in the second, and that gain is counted. One that runs out of steps may have up to 50 meV left. The size correction (after Kumagai and Oba) uses a static permittivity of 4.1 to 4.3 by axis. Of three sites it is on the one that is lowest at a charge of +1, by 0.09 and 0.10 eV in PBEsol. Its other charges were started only there, and on another site its levels may differ. Of the four sites that F has, only three were calculated.", "VASP then ran DD-RSH-CAM on three of the defect's structures and on the perfect cell, with the atoms held. Those are the states that were stable in r²SCAN or might become so, and the hybrid hasn't tested any other charge. The valence-band top is the perfect cell's highest level, moved by r²SCAN's step from its k-point to the true top, and the gap of 15.6 eV is DD-RSH-CAM's by our DFT code. DD-RSH-CAM's share of exact exchange falls from 100% at short range to 56% at long range, which is the inverse of the crystal's electronic permittivity, and is half way between at 0.3 Å.", "As the Fermi level rises through the gap, the defect's charge goes from +1 to 0, then −1. (+1/0) lies 10.99 eV above the valence-band top and 4.65 eV below the conduction-band bottom. (0/−1) lies 11.66 eV above the valence-band top and 3.98 eV below the conduction-band bottom.", "Counting from the valence-band top, the study from r²SCAN's energies, in HSE06's gap of 10.3 eV, has (+1/0) at 7.23 eV; (0/−1) at 7.89 eV. That puts (+1/0) 3.02 eV and (0/−1) 2.36 eV below HSE06's conduction-band bottom.", "At a charge of +1, its 2 nearest Al (at first 1.80 Å away) move about 0.3 Å outwards. At a charge of 0, with one unpaired electron and 62% of the atoms' spin on two Al, its 2 nearest Al (at first 1.80 Å away) move about 0.1 Å inwards. At a charge of −1, its 2 nearest Al (at first 1.80 Å away) move about 0.45 Å inwards.", "The remaining notes are on the crystal's structure and ground state.", "The crystal lies 8 meV per atom above another structure of this formula, a measured one (COD 1000467) in space group R-3c."]}, "run_times": {"this_property": ["Our DFT code, r²SCAN DFPT permittivity and Born charges with their ground state (24 atoms, 36 k-points, further k-points of its own for the field's response): 9 s on 16 vCPUs (AMD EPYC).", "Our DFT code, RPA@r²SCAN dielectric matrix at one q-point with its ground state (24 atoms, 4 k-points, 1,221 empty bands, 150 eV screening cutoff): 48 s on 16 vCPUs (AMD EPYC).", "Our DFT code, DD-RSH-CAM single point (24 atoms, 3×3×3 k-mesh): 32 s on 16 vCPUs (AMD EPYC).", "Our DFT code, DD-RSH-CAM's screened stand-in single point with band energies (24 atoms, 3×3×3 k-mesh, bands at 1 k-point): 69 s on 16 vCPUs (AMD EPYC).", "Our DFT code, r²SCAN single point (24 atoms, 36 k-points): 9 s on 4 vCPUs (AMD EPYC).", "Our DFT code, HSE06 single point with band energies (24 atoms, 3×3×3 k-mesh, bands at 1 k-point): 30 s on 16 vCPUs (AMD EPYC).", "Our DFT code, r²SCAN single point with band energies (24 atoms, 84 k-points, bands at 4 k-points): 16 s on 4 vCPUs (AMD EPYC).", "Our DFT code, r²SCAN DFPT Γ-point phonons, permittivity and Born charges with their ground state (24 atoms, 36 k-points, further k-points of its own for the field's response): 34 s on 16 vCPUs (AMD EPYC).", "pydefect, finite-size charge corrections, 10 runs: 2 s each on 4 vCPUs, summing to 20 s.", "Its runs, timed or not, include those on the perfect crystal, and the semilocal search for the defect's structures."]}}